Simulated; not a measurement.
{"fragment": "CH2NH2", "formula": "CH4N", "face": "HfSi(210)", "about": "Part of a network of reactions for the thermal atomic layer deposition of HfSi on itself. The slab was cut from the crystal at rev-vdW-DF2's lattice (a = 6.878, b = 3.778, c = 5.234 Å), and is 6.0 Å thick, with its lowest 42% of atoms held and Si outermost. In rev-vdW-DF2 it had the lowest surface energy of 39 endings of 9 low-index faces that aren't polar, each in its smallest cell, at chemical potentials midway between those of the film's equilibria with its two neighbouring solids. In rev-vdW-DF2's tests of this slab with Cl, CO and an adatom, a finer k-mesh than the energies' moved an energy of adsorption by up to 0.004 eV (0.2%), a wider cell (where the site was the same) by 0.009 eV (0.5%), and more held layers by 0.07 eV (4.1%), where the percentages are of those energies' mean size.", "method": "Plane-wave PAW DFT. rev-vdW-DF2 made the structures and vibrations, from starts that learned potentials proposed, and r²SCAN+rVV10, optB88-vdW and RPBE are single points on those structures. optB88-vdW is close kin to rev-vdW-DF2, so their agreement shows little, and RPBE has no dispersion, so it binds large fragments too weakly. A star marks what is adsorbed. Each fragment is alone in its cell on a clean face, where a film that grows is crowded and rough. Energies are electronic, with no zero-point energy unless they say so. The slab is Hf24Si24, with its lowest 20 atoms held, in a cell of 1.07 nm² by 22.5 Å, with a dipole correction. Its k-mesh is 2×2 shifted for structures and 3×3 for energies, which are extrapolated from a Gaussian smearing of 0.2 eV. Each energy had a search for lower electronic states. rev-vdW-DF2's also tested for a magnet, and the other methods have spin only where it found one. Free molecules and solids were relaxed in rev-vdW-DF2 too, in cells and meshes of their own, and each method has one cutoff for them and the slab. Atoms count as bonded within 1.22 times the sum of their covalent radii plus 0.1 Å, and hollows of different stacking aren't told apart. Wavenumbers are with the slab held still, so by the reduced mass the stretch of a bond to one of its atoms is too low, by up to about half where that atom is much the lighter.", "search": "The learned potential PET-MAD relaxed 40 starts, which were made by docking it at random sites. It then tried 16 changes to the lowest. Another learned potential relaxed 96 more starts. DFT relaxed 5 of the proposed structures.", "known_errors": ["Against 9 binding energies of H, O and small molecules on Ru, Rh and Ir, derived from measurements, the mean absolute error was 0.33 eV (29% of the mean size) in rev-vdW-DF2, 0.49 (43%) in r²SCAN+rVV10, 0.33 (29%) in optB88-vdW and 0.29 (25%) in RPBE. In rev-vdW-DF2, all of them were too strong. RPBE's error is mostly that of NH₃ and two alkanes, which it binds too weakly or not at all. In rev-vdW-DF2, 7 differences between them of over 0.2 eV (0.61 on average) were 25% off, and 100% had the right sign. So rev-vdW-DF2 missed our pass mark (0.2 eV and 25%, with differences under 50% off and 85% right in sign). Trends between faces are barely tested. No measured case had a halogen, a precursor or a large ligand, or was on Mo or a compound.", "A random 75 early fragments were searched again, about three times as hard and from another seed. In rev-vdW-DF2 that found a state over 0.1 eV lower (3% of a mean formation energy) in 6 of them, by at most 0.8 eV. The larger ones among them had had about 50 to 65 starts on PET-MAD, where later ones have 112."], "formation_energy_eV": {"reaction": "CH4(g) + NH3(g) → CH2NH2* + 1.5 H2(g)", "rev-vdW-DF2": 0.49, "r²SCAN+rVV10": 0.59, "optB88-vdW": 0.48, "RPBE": 1.38, "range": "0.90 eV, 122% of their mean size (0.11 eV without RPBE)", "signs": "agree"}, "in_rev-vdW-DF2": {"bonded": "C to 2 Hf; N to 1 Hf", "bonds_to_the_slab_Å": {"C1–Hf(s)": [2.51, 2.62], "N4–Hf(s)": [2.26]}, "own_bonds_Å": {"C1–H2": 1.09, "C1–H3": 1.1, "C1–N4": 1.48, "N4–H5": 1.02, "N4–H6": 1.02}, "bader_charge_e": -0.42, "bader_charges_e": {"C1": -0.13, "H2": 0.01, "H3": 0.01, "N4": -1.09, "H5": 0.39, "H6": 0.39}, "work_function_eV": {"clean": 4.4, "with_it": 3.68}, "d_band_centre_of_the_bonded_atoms_when_clean_eV": 1.42, "largest_move_of_a_slab_atom_Å": 0.22, "wavenumbers_cm-1": "116 135 145 325 405 488 621 834 958 984 1079 1258 1394 1539 2923 3030 3383 3473", "poses_and_their_eV_above_it_on_the_structures_mesh": [["C to 2 Hf; N to 1 Hf", 0.0], ["C to 1 Si; N to 1 Hf", 0.02], ["C to 1 Hf and 1 Si; H to 1 Hf; N to 1 Hf", 0.03], ["C to 2 Hf; N to 1 Hf", 0.09], ["C to 1 Hf; N to 1 Hf", 0.26]], "structure_Å": "C1 0.00 0.00 1.44; H2 -0.28 -1.02 1.72; H3 0.99 0.25 1.85; N4 -1.05 0.93 1.93; H5 -0.68 1.77 2.37; H6 -1.74 0.48 2.53; Hf(s) 1.38 -0.17 -0.79; Hf(s) -1.44 1.10 -0.29"}, "run_times": ["a search for a fragment's poses with the learned potential PET-MAD (54 atoms): 81 s on 16 vCPUs (AMD EPYC).", "relaxations with a learned potential, and not DFT (54 atoms): 11 s on one shared H100.", "rev-vdW-DF2 relaxation of a slab, 6 runs (48 to 54 atoms): 58 to 119 s each on 16 vCPUs (AMD EPYC, Intel Xeon).", "rev-vdW-DF2 single point on a slab, with a search for lower electronic states, 4 runs (48 to 54 atoms): 25 to 387 s each on 16 vCPUs (AMD EPYC, Intel Xeon).", "r²SCAN+rVV10 single point on a slab, with a search for lower electronic states, 2 runs (48 to 54 atoms): 90 to 236 s each on 16 vCPUs (AMD EPYC).", "optB88-vdW single point on a slab, with a search for lower electronic states, 2 runs (48 to 54 atoms): 50 to 61 s each on 16 vCPUs (AMD EPYC).", "RPBE single point on a slab, with a search for lower electronic states, 2 runs (48 to 54 atoms): 24 to 102 s each on 16 vCPUs (AMD EPYC, Intel Xeon).", "rev-vdW-DF2 force constants of an adsorbate by finite differences in the DFT code (54 atoms): 390 s on 16 vCPUs (AMD EPYC)."]}